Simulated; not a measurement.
{"formula": "Fr2KPuBr6", "space_group": "Fm-3m", "property": "refractive index and optical absorption", "method": {"name": "r²SCAN+rVV10 by independent particles, moved to HSE06's gap, without excitons, local fields, phonons or spin–orbit coupling", "program": "dft", "known_error": "We have no test on magnets, and in our tests on 54 other crystals with direct gaps over 1.2 eV, it missed the refractive index measured below the gap by 3% on average."}, "notes": ["Spin–orbit coupling, which is left out, splits a partly filled f shell, and may change the gap and this spectrum markedly.", "The onsets share the error of HSE06's gap. We have no test on such magnets, and in our tests on four magnetic dioxides of actinides HSE06 missed the measured gap by 0.3 eV on average.", "Coordinates of k are in the reciprocal axes of the conventional cell.", "The remaining notes are on the crystal's structure and ground state.", "Nearly all the compounds of Fr from which the hull is built are copies of like elements' compounds, so a missing competing phase is likelier than usual.", "A partly filled 5f shell has several states in r²SCAN, and a calculation can end in one that is up to 0.1 eV per atom above the lowest, with another gap and another ranking of the magnetic orders.", "r²SCAN puts the filled 5f levels of plutonium too high and the empty ones too low, so the real gap may be much wider than r²SCAN's, as it was by 1.5 to 2 eV in our tests of three dioxides.", "With spin–orbit coupling a gap in r²SCAN+rVV10 is usually too narrow, so it needn't be nearer the real one than the gap without.", "r²SCAN+rVV10 can choose the wrong magnetic order, or give one to a crystal that really has none."], "caution": "Some of these results are doubtful; see the notes after them.", "structure": {"cell": {"a": 11.805}, "sites": [["Fr", "8c", 0.25, 0.25, 0.25], ["K", "4a", 0, 0, 0], ["Pu", "4b", 0.5, 0.5, 0.5], ["Br", "24e", 0.2593, 0, 0]], "relaxed_in": "r²SCAN+rVV10", "starting_structure": "a guess, made by putting other elements into another crystal's structure, with its cell estimated from like compounds, by learned potentials and a fit to DFT's volumes"}, "values": {"refractive_index_at_long_wavelengths": 1.65, "electronic_permittivity": 2.72, "refractive_index_at_589_nm": 1.67, "abbe_number": 47, "onset_of_direct_absorption_at_1_per_μm_eV": 3.89, "onset_above_band_gap_eV": 0.35, "onset_of_direct_absorption_at_10_per_μm_eV": 5.94, "direct_absorption_at_589_nm_per_μm": 0, "efficiency_of_an_ideal_solar_cell_0.5_μm_thick_by_direct_absorption_percent": 0.1}, "ground_state": {"method": "r²SCAN+rVV10", "program": "dft", "energy_above_hull_meV_per_atom": 12, "magnetic_order": "ferromagnetic", "kind_of_order_is_decided_in_this_method": false}, "notes_on_the_results": {"notes": ["Every transition is moved up by 2.49 eV, which makes the least direct gap 3.61 eV, as in HSE06. The band gap in HSE06 is 3.54 eV, and without phonons nothing is absorbed between the two.", "The transition across r²SCAN+rVV10's least direct gap, at a point near k = (0.54, 0.54, 0.08), is forbidden or nearly so: its Kane energy 2|p|²/m is under 0.01 eV. No transition at that point up to 3.0 eV higher has a mean Kane energy of 1 eV.", "Some polarisation reaches 1 per μm at 3.87 eV, and each has done so by 4.15 eV. But they don't all reach it at once until 5.61 eV.", "Up to 11 eV, the mean ε₂, smoothed by 0.1 eV, has peaks of 0.80 at 6.2 eV, 2.9 at 8.4 eV, 3.3 at 9.1 eV and 3.5 at 10.0 eV.", "The shift exceeds the gap that it corrects, so the strength of the absorption near the edge is uncertain. Where that absorption is strong, the index is uncertain too, even at long wavelengths. In a magnet one shift for all transitions is crude, and those within an ion's own shell, which colour many such crystals, are missing. Its magnetic order, with its orbitals, has less symmetry than the given structure, and so adds to any difference between polarisations. Domains, or warmth, would average that part out. With Pu, spin–orbit coupling could lower the edge by anything from almost nothing to about 1.2 eV, and no value from this spectrum is corrected for that. If p, d or f levels of Pu form a band edge, spin–orbit coupling mixes them, which can brighten a weak or forbidden transition, though not one that parity forbids, and can shrink the spread between polarisations. r²SCAN+rVV10 misplaces the f levels of Pu, so the transitions from or to them are unreliable.", "The order of its spins splits polarisations that the given structure makes alike, so the spread of the onsets is unsure, and the birefringence may owe something to that order.", "The remaining notes are on the crystal's structure and ground state.", "The ground state's moments on plutonium are the spins alone, without the orbital moments that spin–orbit coupling brings. The real moments on plutonium, and their order, may be quite different, or they may vanish.", "The magnetic order is undecided, since the lowest states are too close to rank with confidence. The spins lie 8.3 Å or more apart and hardly couple, so they would be paramagnetic at all but the lowest temperatures.", "A distortion to a lower symmetry strains the crystal by up to 0.3%, which is averaged out in the structure that is given."]}, "run_times": {"this_property": ["HSE06 single point with band energies, 2 runs (10 atoms, 16 k-points, bands at 5 k-points, spin-polarised): 4.6 to 6.2 min each on 32 vCPUs (Intel Xeon).", "PBEsol+U single point, 2 runs (10 atoms, 2×2×2 k-mesh, spin-polarised): 13 to 19 s each on 4 vCPUs (Intel Xeon).", "PBEsol+U search for the lowest filling of the orbitals (10 atoms, 2×2×2 k-mesh, spin-polarised, light settings): 65 s on 4 vCPUs (Intel Xeon).", "r²SCAN+rVV10 single point with independent-particle optics, 2 runs (10 atoms, 5×5×5 k-mesh, spin-polarised): 64 s (1 k-point for the optics, 31 empty bands) and 3.3 min (81 empty bands, k·p interpolation between the k-points) on 16 vCPUs (Intel Xeon).", "Together these used 7.0 vCPU-hours."]}}